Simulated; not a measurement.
{"formula": "LiBeSb", "space_group": "P6_3mc", "property": "Bader charges", "method": {"name": "r²SCAN, with Bader's analysis of the density", "program": "our DFT code", "known_error": "In our tests on over 100 crystals, our DFT code's and VASP's mean charges of an element differed by 0.01 e in the median, and by about 0.3 e at most, in perchlorates, where our DFT code's match a calculation with all the electrons."}, "notes": ["A Bader charge is not an oxidation state: in a salt it's usually smaller, and in an alloy it also counts how the atoms share the space.", "Our own script averages the atoms' charges, and gives any maximum of the density on a bond between two like atoms of a non-metal or metalloid to those atoms.", "The values leave out spin–orbit coupling.", "The remaining notes are on the crystal's structure and ground state.", "A real form can lie above another if it is made at high pressure or temperature. DFT can also misrank two forms, as r²SCAN puts rutile above anatase, and hcp Co above bcc.", "With spin–orbit coupling a gap in r²SCAN is usually too narrow, so it needn't be nearer the real one than the gap without."], "caution": "The crystal's structure or ground state is in some doubt; see the notes after the results.", "structure": {"cell": {"a": 4.162, "c": 6.768}, "sites": [["Li", "2a", 0, 0, 0], ["Be", "2b", "1/3", "2/3", 0.1484], ["Sb", "2b", "1/3", "2/3", 0.7649]], "relaxed_in": "r²SCAN", "starting_structure": "a measured one from the Crystallography Open Database"}, "values": {"mean_charges_e": {"Li": 0.88, "Be": 1.34, "Sb": -2.22}, "mean_basin_volumes_Å3": {"Li": 3.6, "Be": 4.2, "Sb": 42.9}}, "ground_state": {"method": "r²SCAN", "program": "our DFT code", "energy_above_hull_meV_per_atom": 15, "magnetic_order": "none"}, "notes_on_the_results": {"notes": ["The remaining notes are on the crystal's structure and ground state.", "The crystal lies 15 meV per atom above another structure of this formula, one from the Materials Project in space group F-43m.", "Without spin–orbit coupling, a narrow gap in r²SCAN of a compound of Sb, Te, Hg or Tl can be too wide as well as too narrow."]}, "run_times": {"this_property": ["Our DFT code, r²SCAN single point with Bader charges (6 atoms, 486 k-points): 12 s on 4 vCPUs (AMD EPYC)."]}}